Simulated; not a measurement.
{"formula": "Sr2ZnTaO6", "space_group": "P2_1/c", "property": "electric field gradients and quadrupole couplings", "method": {"name": "r²SCAN", "program": "dft", "known_error": "In our tests on 74 crystals, none a known magnet or with a U, 83 quadrupole couplings lay typically 10% from the measured ones, but small ones can be far off, and in four salts with nearly degenerate d orbitals Fe's Mössbauer splittings were mostly 1.6 to 3 times too large."}, "notes": ["Spin–orbit coupling is left out, which can move the gradients at and beside Ta. In our tests it moved some heavy elements' by next to nothing, and Bi's in Bi₂Se₃ by over half.", "The gradients are those of the magnetic state, whose order, uneven filling of the orbitals or slight distortion can give a site a gradient or an asymmetry that the structure's symmetry forbids.", "The remaining notes are on the crystal's structure and ground state.", "r²SCAN can give a metal moments that are too large, or that the real one lacks, and can choose the wrong order."], "caution": "Some of these results are doubtful; see the notes after them.", "values": {"sites": null}, "structure": {"cell": {"a": 5.648, "b": 5.616, "c": 9.748, "beta": 125.39}, "sites": [["Sr", "4e", 0.2468, 0.0138, 0.7493], ["Zn", "2a", 0, 0, 0], ["Ta", "2d", 0.5, 0, 0.5], ["O", "4e", 0.209, 0.2261, 0.4741], ["O", "4e", 0.2486, 0.7339, 0.4738], ["O", "4e", 0.3044, 0.005, 0.2542]], "relaxed_in": "r²SCAN", "starting_structure": "a calculated one from the Alexandria database"}, "ground_state": {"method": "r²SCAN", "program": "dft", "energy_above_hull_meV_per_atom": 69, "magnetic_order": "ferromagnetic"}, "notes_on_the_results": {"notes": ["The gradients are for atoms at rest. Vzz is the tensor's principal value of largest size, in 10²¹ V/m², and η its asymmetry. C_Q is the size of eQVzz/h, for ⁶⁷Zn, which has spin 5/2 and Q = +122 mb (Stone, IAEA, INDC(NDS)-0833, 2021). A site's number counts its element's sites in the structure's order. None is given as a value, since a gradient at Zn didn't settle.", "The gradient at Zn didn't settle, since its Vzz of about −0.20 changes by 0.26 on a coarser mesh of k-points.", "Vzz at other sites: Sr −3.07, Ta −1.60 (with η = 0.98, so of unsure sign), O1 +5.28, O2 +5.21, O3 +5.33. Vzz at Ta is unsure, since it changes much with the k-points.", "At another element's site that isn't called unsure, a coarser mesh of k-points may change the gradient by up to a quarter, or by 0.04 × 10²¹ V/m² where it is small.", "The remaining notes are on the crystal's structure and ground state.", "The crystal's carriers and moments are those of holes in its anions' p bands. A functional without exact exchange spreads such holes too far, and so can a hybrid on the same symmetric structure. A real crystal would probably trap them, on single anions or in bonds between two, and not be a magnetic metal."]}, "run_times": {"this_property": ["r²SCAN single point with electric field gradients, 2 runs (20 atoms, spin-polarised): 35 s (350 k-points) and 2.0 min (720 k-points) on 16 vCPUs (AMD EPYC)."]}}